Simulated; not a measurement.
{"formula": "Cs4In2S5", "space_group": "P-1", "property": "spin–orbit splittings at the band edges", "method": {"name": "r²SCAN with spin–orbit coupling", "program": "dft", "known_error": "In our tests on 11 semiconductors with no atom heavier than tellurium, r²SCAN's split-off energies were typically 5% under the measured ones (in Carrier and Wei, arXiv:cond-mat/0403409), while its gaps are usually too narrow, and its spin splittings have had only one test against measurement (Sakano et al., arXiv:1205.3005)."}, "notes": ["The bands, and so the gap, were made self-consistent with spin–orbit coupling, with no atom moved.", "The crystal has an inversion, which with time reversal keeps every level twofold, so no band's spins are split.", "The remaining notes are on the crystal's structure and ground state.", "The gap in r²SCAN+rVV10 is typically 20 to 30% too narrow, by our tests."], "structure": {"cell": {"a": 7.738, "b": 9.718, "c": 11.177, "alpha": 73.41, "beta": 69.43, "gamma": 84.21}, "sites": [["Cs", "2i", 0.0076, 0.2885, 0.4084], ["Cs", "2i", 0.0413, 0.6863, 0.0468], ["Cs", "2i", 0.2649, 0.9734, 0.1618], ["Cs", "2i", 0.3681, 0.3239, 0.5957], ["In", "2i", 0.3827, 0.9106, 0.6675], ["In", "2i", 0.4664, 0.497, 0.1587], ["S", "2i", 0.2278, 0.0172, 0.8455], ["S", "2i", 0.2422, 0.608, 0.3149], ["S", "2i", 0.2904, 0.0099, 0.4629], ["S", "2i", 0.3204, 0.6453, 0.7295], ["S", "2i", 0.3348, 0.3494, 0.0603]], "relaxed_in": "r²SCAN+rVV10", "starting_structure": "a calculated one from the Materials Project"}, "values": {"r²SCAN_gap_without_the_coupling_eV": 2.73, "r²SCAN_gap_with_the_coupling_eV": 2.73, "valence_top_at": "Γ", "conduction_bottom_at": "Γ", "valence_spin_splitting_meV": 0, "valence_spin_splitting_coefficient_α_eV_Å": 0, "conduction_spin_splitting_meV": 0, "conduction_spin_splitting_coefficient_α_eV_Å": 0}, "ground_state": {"method": "r²SCAN+rVV10", "program": "dft", "energy_above_hull_meV_per_atom": 0, "magnetic_order": "none"}, "notes_on_the_results": {"notes": ["Without the coupling, neither edge is a threefold level that lies clear of the other bands, so no split-off energy is given."]}, "run_times": {"this_property": ["r²SCAN single point (22 atoms, 12 k-points): 14 s on 4 vCPUs (AMD EPYC).", "r²SCAN single point (22 atoms, 60 k-points): 18 s on 16 vCPUs (AMD EPYC).", "r²SCAN single point with band energies, 2 runs (22 atoms, 12 k-points): 9 s (bands at 7 k-points) and 26 s (bands at 85 k-points) on 16 vCPUs (AMD EPYC).", "r²SCAN+SOC single point with band energies (22 atoms, 12 k-points, with a search for the band edges over many further k-points): 44 s on 16 vCPUs (AMD EPYC).", "Together these used 27 vCPU-minutes."]}}